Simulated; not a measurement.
{"formula": "CsClO3", "space_group": "R3m", "property": "electronic permittivity and Born charges", "method": {"name": "HSE06 perturbation theory, with the ions held, on the structure from r²SCAN", "program": "dft", "known_error": "In our tests of HSE06 on 19 crystals without moments, the electronic permittivity was typically 2% from the measured one, and at worst 35% too low."}, "notes": ["The indices and the reflectance, at normal incidence, hold well below the gap and above the vibrations, and the polarisability is by Clausius and Mossotti's relation. A single permittivity is a mean over directions, and the single index and the reflectance follow from the mean electronic permittivity. The principal indices are listed lowest first, and the birefringence is their spread.", "Tensors have x along a and y in the plane of a and b, and a Born tensor is that of the atom at its site's listed position, with a row for each direction of the field.", "The structure's stability wasn't tested in HSE06.", "The remaining notes are on the crystal's structure and ground state.", "The gap in r²SCAN is typically 20 to 30% too narrow, by our tests."], "values": {"electronic_permittivity": 2.38, "refractive_index": 1.54, "principal_refractive_indices": [1.476, 1.576, 1.576], "birefringence": 0.1, "reflectance_below_the_gap": 0.046, "electronic_polarisability_Å3_per_formula_unit": 7.39, "electronic_permittivity_tensor": [[2.49, 0, 0], [0, 2.49, 0], [0, 0, 2.18]], "born_charges_e": [{"site": "Cs", "mean": 1.34, "tensor": [[1.39, 0, 0], [0, 1.39, 0], [0, 0, 1.25]]}, {"site": "Cl", "mean": 2.26, "tensor": [[2.88, 0, 0], [0, 2.88, 0], [0, 0, 1.04]]}, {"site": "O", "mean": -1.2, "tensor": [[-1.7, 0.48, 0.5], [0.48, -1.14, -0.29], [0.06, -0.04, -0.76]]}]}, "structure": {"cell": {"a": 6.434, "c": 8.211}, "sites": [["Cs", "3a", 0, 0, 0], ["Cl", "3a", 0, 0, 0.4644], ["O", "9b", 0.1241, 0.8759, 0.3953]], "relaxed_in": "r²SCAN", "starting_structure": "a measured one from the Crystallography Open Database"}, "measured": ["The measured refractive index is 1.508, for light polarised along c, on a powder (Swanson et al., NBS Circular 539, 1959).", "The measured refractive index is 1.587, for light polarised in the basal plane, on a powder (Swanson et al., NBS Circular 539, 1959).", "An index that is measured with visible or near-infrared light lies above its long-wavelength limit, and the more so the nearer the light is to the gap."], "ground_state": {"method": "r²SCAN", "program": "dft", "energy_above_hull_meV_per_atom": 90, "magnetic_order": "none"}, "run_times": {"this_property": ["HSE06 single point (5 atoms, 32 k-points): 5 s on 16 vCPUs (Intel Xeon).", "HSE06 DFPT permittivity and Born charges with their ground state (5 atoms, 32 k-points, further k-points of its own for the field's response): 16 s on 16 vCPUs (Intel Xeon).", "Together these used 5.6 vCPU-minutes."]}}